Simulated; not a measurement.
{"series": "Core levels of the products of the adsorption of XeF2 on metals with adsorbed O", "what_changes": "the metal, with its usual cover of O", "about": "These values are gathered from the members' own records, and the series may have further members that aren't given here. A pair of members is compared in the methods that have both. The methods disagree on it if two put it in opposite orders, each by more than any stated margin, and it's otherwise too close to tell if one is within that margin. Signs are counted likewise. A percentage is null where the mean size is within the margin. Agreement between methods doesn't show that they're right.", "quantities": [{"quantity": "F 1s binding energy from the Fermi level, in eV", "methods_and_checks": ["Plane-wave PAW DFT in VASP 6.6.1, as the difference of total energies with and without a core hole, corrected on a surface for the hole's periodic images. Each functional takes the same structure, which r²SCAN+rVV10 in our DFT code relaxed, mostly from a learned potential's proposal. Each element's binding energies are tied to one measured line, so the functionals' agreement on their size shows little, and it's their changes between members that test them. The runs have a frozen core, and on our test molecules r²SCAN's 2p shifts of Al, Si, P and S were on average 6 to 7% larger than all-electron PySCF's, by up to 0.6 eV, and some metals' were off by as large a share or more. A small shift whose initial- and final-state parts nearly cancel can be off by a larger one. A member with unlike atoms of an element gives the sort that its note names. Unless the quantity names an element, that atom can be of another element from one member to the next, as the one that binds comes first. Outside metals each face has its own zero, its vacuum level, so a change of binding energy between faces includes that of their potentials, and spectra wouldn't show it as it stands. Members can differ in their site and coverage, and their own records have the known errors."], "members": [{"member": "Mo(110), with half a layer of O in threefold hollows (2×1)", "note": "1s of F, bonded to 3 Mo of the surface; its sort is unchecked against measurements", "r²SCAN": 684.36, "RPBE": 684.32, "PBEsol": 684.46}, {"member": "Ru(0001), with a quarter layer of O in hcp hollows (2×2)", "note": "1s of F, bonded to Ru of the surface; its sort is unchecked against measurements", "r²SCAN": 682.0, "RPBE": 682.11, "PBEsol": 682.19}, {"member": "Ir(111), with a quarter layer of O in fcc hollows (2×2)", "note": "1s of F, bonded to Ir of the surface; its sort is unchecked against measurements", "r²SCAN": 681.8, "RPBE": 681.96, "PBEsol": 682.04}], "agreement": {"margin": 0.1, "all methods": {"on_each_member's_sign": {"agree": 3, "disagree": 0}, "on_each_pair's_order": {"agree": 3, "disagree": 0}}, "RPBE against r²SCAN": {"on_each_member's_sign": {"agree": 3, "disagree": 0}, "on_each_pair's_order": {"agree": 3, "disagree": 0}, "mean_difference": 0.0767, "mean_absolute_difference_as_percent_of_the_mean_size": 0.0, "mean_absolute_difference_in_changes_between_members_as_percent_of_their_mean_size": 7.8}, "PBEsol against r²SCAN": {"on_each_member's_sign": {"agree": 3, "disagree": 0}, "on_each_pair's_order": {"agree": 3, "disagree": 0}, "mean_difference": 0.177, "mean_absolute_difference_as_percent_of_the_mean_size": 0.0, "mean_absolute_difference_in_changes_between_members_as_percent_of_their_mean_size": 5.5}}}, {"quantity": "shift from free XeF2's F bonded to Xe, in eV", "methods_and_checks": ["Plane-wave PAW DFT in VASP 6.6.1, as the difference of total energies with and without a core hole, corrected on a surface for the hole's periodic images. Each functional takes the same structure, which r²SCAN+rVV10 in our DFT code relaxed, mostly from a learned potential's proposal. Each element's binding energies are tied to one measured line, so the functionals' agreement on their size shows little, and it's their changes between members that test them. The runs have a frozen core, and on our test molecules r²SCAN's 2p shifts of Al, Si, P and S were on average 6 to 7% larger than all-electron PySCF's, by up to 0.6 eV, and some metals' were off by as large a share or more. A small shift whose initial- and final-state parts nearly cancel can be off by a larger one. A member with unlike atoms of an element gives the sort that its note names. Unless the quantity names an element, that atom can be of another element from one member to the next, as the one that binds comes first. Outside metals each face has its own zero, its vacuum level, so a change of binding energy between faces includes that of their potentials, and spectra wouldn't show it as it stands. Members can differ in their site and coverage, and their own records have the known errors."], "members": [{"member": "Mo(110), with half a layer of O in threefold hollows (2×1)", "note": "1s of F, bonded to 3 Mo of the surface; counted from free XeF2's F bonded to Xe; its sort is unchecked against measurements", "r²SCAN": -1.88, "RPBE": -2.05, "PBEsol": -1.85}, {"member": "Ru(0001), with a quarter layer of O in hcp hollows (2×2)", "note": "1s of F, bonded to Ru of the surface; counted from free XeF2's F bonded to Xe; its sort is unchecked against measurements", "r²SCAN": -4.13, "RPBE": -4.14, "PBEsol": -3.97}, {"member": "Ir(111), with a quarter layer of O in fcc hollows (2×2)", "note": "1s of F, bonded to Ir of the surface; counted from free XeF2's F bonded to Xe; its sort is unchecked against measurements", "r²SCAN": -3.83, "RPBE": -3.85, "PBEsol": -3.69}], "agreement": {"margin": 0.1, "all methods": {"on_each_member's_sign": {"agree": 3, "disagree": 0}, "on_each_pair's_order": {"agree": 3, "disagree": 0}}, "RPBE against r²SCAN": {"on_each_member's_sign": {"agree": 3, "disagree": 0}, "on_each_pair's_order": {"agree": 3, "disagree": 0}, "mean_difference": -0.0667, "mean_absolute_difference_as_percent_of_the_mean_size": 2.0, "mean_absolute_difference_in_changes_between_members_as_percent_of_their_mean_size": 7.1}, "PBEsol against r²SCAN": {"on_each_member's_sign": {"agree": 3, "disagree": 0}, "on_each_pair's_order": {"agree": 3, "disagree": 0}, "mean_difference": 0.11, "mean_absolute_difference_as_percent_of_the_mean_size": 3.4, "mean_absolute_difference_in_changes_between_members_as_percent_of_their_mean_size": 5.8}}}, {"quantity": "Xe 3d5/2 binding energy from the Fermi level, in eV", "methods_and_checks": ["Plane-wave PAW DFT in VASP 6.6.1, as the difference of total energies with and without a core hole, corrected on a surface for the hole's periodic images. Each functional takes the same structure, which r²SCAN+rVV10 in our DFT code relaxed, mostly from a learned potential's proposal. Each element's binding energies are tied to one measured line, so the functionals' agreement on their size shows little, and it's their changes between members that test them. The runs have a frozen core, and on our test molecules r²SCAN's 2p shifts of Al, Si, P and S were on average 6 to 7% larger than all-electron PySCF's, by up to 0.6 eV, and some metals' were off by as large a share or more. A small shift whose initial- and final-state parts nearly cancel can be off by a larger one. A member with unlike atoms of an element gives the sort that its note names. Unless the quantity names an element, that atom can be of another element from one member to the next, as the one that binds comes first. Outside metals each face has its own zero, its vacuum level, so a change of binding energy between faces includes that of their potentials, and spectra wouldn't show it as it stands. Members can differ in their site and coverage, and their own records have the known errors."], "members": [{"member": "Mo(110), with half a layer of O in threefold hollows (2×1)", "note": "3d5/2 of Xe (which has no bond to the surface); its sort is unchecked against measurements", "r²SCAN": 669.84, "RPBE": 669.96, "PBEsol": 669.79}, {"member": "Ru(0001), with a quarter layer of O in hcp hollows (2×2)", "note": "3d5/2 of Xe, bonded to Ru of the surface; its sort is unchecked against measurements", "r²SCAN": 669.95, "RPBE": 670.0, "PBEsol": 669.86}, {"member": "Ir(111), with a quarter layer of O in fcc hollows (2×2)", "note": "3d5/2 of Xe, bonded to Ir of the surface; its sort is unchecked against measurements", "r²SCAN": 669.31, "RPBE": 669.42, "PBEsol": 669.29}], "agreement": {"margin": 0.1, "all methods": {"on_each_member's_sign": {"agree": 3, "disagree": 0}, "on_each_pair's_order": {"agree": 2, "disagree": 0, "too_close_to_tell": 1}}, "RPBE against r²SCAN": {"on_each_member's_sign": {"agree": 3, "disagree": 0}, "on_each_pair's_order": {"agree": 2, "disagree": 0, "too_close_to_tell": 1}, "mean_difference": 0.0933, "mean_absolute_difference_as_percent_of_the_mean_size": 0.0, "mean_absolute_difference_in_changes_between_members_as_percent_of_their_mean_size": 10.9}, "PBEsol against r²SCAN": {"on_each_member's_sign": {"agree": 3, "disagree": 0}, "on_each_pair's_order": {"agree": 2, "disagree": 0, "too_close_to_tell": 1}, "mean_difference": -0.0533, "mean_absolute_difference_as_percent_of_the_mean_size": 0.0, "mean_absolute_difference_in_changes_between_members_as_percent_of_their_mean_size": 10.9}}}, {"quantity": "shift from free XeF2's Xe bonded to 2 F, in eV", "methods_and_checks": ["Plane-wave PAW DFT in VASP 6.6.1, as the difference of total energies with and without a core hole, corrected on a surface for the hole's periodic images. Each functional takes the same structure, which r²SCAN+rVV10 in our DFT code relaxed, mostly from a learned potential's proposal. Each element's binding energies are tied to one measured line, so the functionals' agreement on their size shows little, and it's their changes between members that test them. The runs have a frozen core, and on our test molecules r²SCAN's 2p shifts of Al, Si, P and S were on average 6 to 7% larger than all-electron PySCF's, by up to 0.6 eV, and some metals' were off by as large a share or more. A small shift whose initial- and final-state parts nearly cancel can be off by a larger one. A member with unlike atoms of an element gives the sort that its note names. Unless the quantity names an element, that atom can be of another element from one member to the next, as the one that binds comes first. Outside metals each face has its own zero, its vacuum level, so a change of binding energy between faces includes that of their potentials, and spectra wouldn't show it as it stands. Members can differ in their site and coverage, and their own records have the known errors."], "members": [{"member": "Mo(110), with half a layer of O in threefold hollows (2×1)", "note": "3d5/2 of Xe (which has no bond to the surface); counted from free XeF2's Xe bonded to 2 F; its sort is unchecked against measurements", "r²SCAN": -4.68, "RPBE": -4.6, "PBEsol": -4.53}, {"member": "Ru(0001), with a quarter layer of O in hcp hollows (2×2)", "note": "3d5/2 of Xe, bonded to Ru of the surface; counted from free XeF2's Xe bonded to 2 F; its sort is unchecked against measurements", "r²SCAN": -4.45, "RPBE": -4.45, "PBEsol": -4.32}, {"member": "Ir(111), with a quarter layer of O in fcc hollows (2×2)", "note": "3d5/2 of Xe, bonded to Ir of the surface; counted from free XeF2's Xe bonded to 2 F; its sort is unchecked against measurements", "r²SCAN": -4.6, "RPBE": -4.58, "PBEsol": -4.45}], "agreement": {"margin": 0.1, "all methods": {"on_each_member's_sign": {"agree": 3, "disagree": 0}, "on_each_pair's_order": {"agree": 2, "disagree": 0, "too_close_to_tell": 1}}, "RPBE against r²SCAN": {"on_each_member's_sign": {"agree": 3, "disagree": 0}, "on_each_pair's_order": {"agree": 2, "disagree": 0, "too_close_to_tell": 1}, "mean_difference": 0.0333, "mean_absolute_difference_as_percent_of_the_mean_size": 0.7, "mean_absolute_difference_in_changes_between_members_as_percent_of_their_mean_size": 34.8}, "PBEsol against r²SCAN": {"on_each_member's_sign": {"agree": 3, "disagree": 0}, "on_each_pair's_order": {"agree": 2, "disagree": 0, "too_close_to_tell": 1}, "mean_difference": 0.143, "mean_absolute_difference_as_percent_of_the_mean_size": 3.1, "mean_absolute_difference_in_changes_between_members_as_percent_of_their_mean_size": 8.7}}}, {"quantity": "shift from the substrate's own line, of a surface atom that the species has changed, in eV", "methods_and_checks": ["Plane-wave PAW DFT in VASP 6.6.1, as the difference of total energies with and without a core hole, corrected on a surface for the hole's periodic images. Each functional takes the same structure, which r²SCAN+rVV10 in our DFT code relaxed, mostly from a learned potential's proposal. Each element's binding energies are tied to one measured line, so the functionals' agreement on their size shows little, and it's their changes between members that test them. The runs have a frozen core, and on our test molecules r²SCAN's 2p shifts of Al, Si, P and S were on average 6 to 7% larger than all-electron PySCF's, by up to 0.6 eV, and some metals' were off by as large a share or more. A small shift whose initial- and final-state parts nearly cancel can be off by a larger one. A member with unlike atoms of an element gives the sort that its note names. Unless the quantity names an element, that atom can be of another element from one member to the next, as the one that binds comes first. Outside metals each face has its own zero, its vacuum level, so a change of binding energy between faces includes that of their potentials, and spectra wouldn't show it as it stands. Members can differ in their site and coverage, and their own records have the known errors."], "members": [{"member": "Mo(110), with half a layer of O in threefold hollows (2×1)", "note": "3d5/2 of surface Mo bonded to O and 10 Mo, and to F of the species; its sort is unchecked against measurements", "r²SCAN": 0.22, "RPBE": 0.17, "PBEsol": 0.18}, {"member": "Ru(0001), with a quarter layer of O in hcp hollows (2×2)", "note": "3d5/2 of surface Ru bonded to 9 Ru, and to F of the species; its sort is unchecked against measurements", "r²SCAN": 0.05, "RPBE": 0.06, "PBEsol": 0.09}, {"member": "Ir(111), with a quarter layer of O in fcc hollows (2×2)", "note": "4f7/2 of surface Ir bonded to 9 Ir, and to F of the species; its sort is unchecked against measurements", "r²SCAN": 0.01, "RPBE": 0.02, "PBEsol": 0.03}], "agreement": {"margin": 0.1, "all methods": {"on_each_member's_sign": {"agree": 1, "disagree": 0, "too_close_to_tell": 2}, "on_each_pair's_order": {"agree": 1, "disagree": 0, "too_close_to_tell": 2}}, "RPBE against r²SCAN": {"on_each_member's_sign": {"agree": 1, "disagree": 0, "too_close_to_tell": 2}, "on_each_pair's_order": {"agree": 2, "disagree": 0, "too_close_to_tell": 1}, "mean_difference": -0.01, "mean_absolute_difference_as_percent_of_the_mean_size": null, "mean_absolute_difference_in_changes_between_members_as_percent_of_their_mean_size": 28.6}, "PBEsol against r²SCAN": {"on_each_member's_sign": {"agree": 1, "disagree": 0, "too_close_to_tell": 2}, "on_each_pair's_order": {"agree": 1, "disagree": 0, "too_close_to_tell": 2}, "mean_difference": 0.00667, "mean_absolute_difference_as_percent_of_the_mean_size": null, "mean_absolute_difference_in_changes_between_members_as_percent_of_their_mean_size": 38.1}}}]}